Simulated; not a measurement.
{"formula": "Ba2CrO5", "space_group": "C2/m", "property": "phonon spectrum", "method": {"name": "harmonic phonons by finite displacements in r²SCAN", "program": "Our DFT code for the forces and phonopy 4.13 for the interpolation, with our own scripts for the force constants and sums", "known_error": "In our tests of r²SCAN, 11 of 136 crystals with a measured structure had an imaginary mode, and in 7 crystals whose lowest mode was at 20i to 73i cm⁻¹, VASP's lay within 9 cm⁻¹ of it."}, "notes": ["The force constants are from frozen waves at 6 distinct wavevectors, on a superlattice that is at least 11 Å across.", "The LO–TO splitting is from Born charges and ε∞ found by perturbation theory in our DFT code with r²SCAN.", "The optical frequencies at Γ are without the shift of the longitudinal modes.", "The zone's boundary is listed only where a wave doubles the cell.", "The dispersion's lines are in the reciprocal axes of the conventional cell, and run from Γ up to the wave that doubles the primitive cell. A point with * is interpolated, which is least sure for the lowest branches, and can make a real mode imaginary. At ζ = 0 the longitudinal modes have their shift for that direction.", "A negative frequency is an imaginary one.", "Wavevectors q are in the reciprocal axes of the conventional cell.", "The remaining notes are on the crystal's structure and ground state.", "The gap in r²SCAN is typically 20 to 30% too narrow, by our tests."], "caution": "Some of these results are doubtful; see the notes after them.", "values": {"has_imaginary_modes": true, "most_imaginary_frequency_cm-1": -16, "most_imaginary_at": "q = (0, 0, 1/2)", "highest_frequency_cm-1": 977, "optical_frequencies_at_gamma_cm-1": [49, 52, 59, 62, 74, 74, 79, 79, 84, 93, 97, 102, 110, 124, 125, 127, 138, 139, 140, 142, 178, 249, 294, 296, 324, 351, 352, 358, 370, 388, 394, 398, 400, 402, 411, 416, 474, 876, 884, 887, 889, 917, 923, 935, 942], "highest_longitudinal_frequency_at_gamma_cm-1": 976, "frequencies_at_zone_boundary_cm-1": {"q = (0, 0, 1/2)": [-16, 33, 43, 46, 49, 66, 69, 77, 79, 79, 84, 85, 102, 103, 104, 117, 120, 122, 132, 135, 138, 144, 145, 167, 249, 292, 300, 338, 346, 356, 358, 374, 388, 397, 399, 400, 404, 417, 464, 464, 877, 886, 887, 888, 918, 923, 934, 977], "q = (1/2, 1/2, 0)": [4, 34, 47, 54, 58, 63, 69, 74, 79, 79, 86, 93, 100, 106, 107, 118, 127, 130, 130, 132, 132, 140, 152, 175, 276, 302, 326, 348, 354, 354, 366, 377, 391, 393, 399, 403, 408, 416, 423, 424, 880, 881, 907, 910, 919, 930, 939, 939], "q = (1/2, 1/2, 1/2)": [23, 40, 54, 63, 64, 66, 71, 72, 78, 82, 89, 94, 99, 110, 114, 118, 128, 132, 133, 137, 138, 143, 150, 160, 276, 304, 329, 344, 352, 354, 364, 389, 391, 394, 397, 401, 404, 409, 418, 421, 880, 881, 904, 909, 923, 928, 941, 944], "q = (1, 0, 1/2)": [24, 48, 52, 54, 57, 57, 65, 75, 80, 87, 90, 90, 93, 99, 109, 112, 122, 126, 131, 133, 138, 140, 148, 169, 245, 293, 300, 350, 351, 352, 357, 377, 388, 396, 398, 403, 406, 418, 426, 467, 877, 887, 888, 891, 922, 937, 949, 957], "q = (1, 0, 0)": [27, 35, 41, 49, 51, 62, 63, 65, 77, 83, 86, 86, 98, 100, 105, 112, 113, 126, 126, 135, 137, 138, 165, 177, 245, 292, 297, 348, 353, 356, 366, 378, 381, 389, 394, 398, 408, 412, 439, 474, 876, 884, 888, 889, 920, 922, 949, 968]}, "dispersion_cm-1": {"(ζ, 0, 0)": {"ζ = 0": [0, 0, 0, 49, 52, 59, 62, 74, 77, 79, 79, 84, 93, 97, 103, 110, 124, 125, 127, 138, 140, 142, 161, 178, 249, 294, 296, 347, 351, 352, 358, 370, 388, 398, 400, 402, 411, 412, 436, 474, 876, 886, 887, 889, 923, 929, 935, 970], "ζ = 1/2*": [17, 17, 40, 49, 51, 61, 62, 66, 78, 78, 84, 88, 93, 93, 101, 117, 121, 123, 129, 136, 139, 142, 162, 178, 247, 293, 297, 349, 350, 354, 359, 375, 388, 392, 398, 401, 403, 415, 437, 474, 876, 885, 887, 889, 920, 927, 941, 970], "ζ = 1": [27, 35, 41, 49, 51, 62, 63, 65, 77, 83, 86, 86, 98, 100, 105, 112, 113, 126, 126, 135, 137, 138, 165, 177, 245, 292, 297, 348, 353, 356, 366, 378, 381, 389, 394, 398, 408, 412, 439, 474, 876, 884, 888, 889, 920, 922, 949, 968]}, "(0, ζ, 0)": {"ζ = 0": [0, 0, 0, 49, 52, 62, 67, 74, 79, 79, 84, 90, 93, 97, 102, 119, 124, 125, 127, 139, 139, 140, 142, 178, 249, 296, 325, 351, 352, 358, 370, 374, 388, 394, 398, 400, 402, 411, 416, 474, 884, 887, 889, 917, 920, 923, 935, 942], "ζ = 1/2*": [-6, 31, 47, 52, 60, 68, 70, 72, 76, 84, 87, 93, 96, 100, 113, 116, 126, 128, 131, 132, 137, 139, 152, 175, 276, 303, 325, 349, 354, 355, 364, 378, 389, 398, 399, 402, 407, 416, 419, 428, 880, 880, 910, 912, 919, 926, 933, 945], "ζ = 7/12*": [-10, 33, 44, 54, 63, 65, 69, 71, 79, 86, 88, 93, 95, 100, 112, 116, 127, 127, 130, 131, 136, 138, 154, 175, 272, 304, 328, 350, 353, 356, 365, 377, 388, 398, 399, 401, 406, 410, 414, 439, 879, 881, 907, 908, 919, 925, 935, 949], "ζ = 1": [27, 35, 41, 49, 51, 62, 63, 65, 77, 83, 86, 86, 98, 100, 105, 112, 113, 126, 126, 135, 137, 138, 165, 177, 245, 292, 297, 348, 353, 356, 366, 378, 381, 389, 394, 398, 408, 412, 439, 474, 876, 884, 888, 889, 920, 922, 949, 968]}, "(0, 0, ζ)": {"ζ = 0": [0, 0, 0, 49, 52, 59, 62, 74, 78, 79, 84, 93, 94, 97, 102, 110, 124, 127, 138, 138, 140, 140, 142, 178, 249, 294, 296, 325, 351, 352, 358, 382, 388, 398, 399, 400, 405, 411, 465, 474, 876, 887, 887, 889, 918, 923, 935, 976], "ζ = 1/4*": [-12, 20, 35, 47, 50, 58, 66, 74, 76, 81, 88, 92, 99, 100, 101, 112, 123, 124, 131, 137, 139, 142, 148, 173, 249, 293, 298, 331, 347, 355, 357, 379, 388, 397, 398, 401, 403, 415, 464, 470, 877, 887, 887, 888, 918, 923, 934, 977], "ζ = 1/2": [-16, 33, 43, 46, 49, 66, 69, 77, 79, 79, 84, 85, 102, 103, 104, 117, 120, 122, 132, 135, 138, 144, 145, 167, 249, 292, 300, 338, 346, 356, 358, 374, 388, 397, 399, 400, 404, 417, 464, 464, 877, 886, 887, 888, 918, 923, 934, 977]}}, "density_of_states": {"bin_width_cm-1": 50, "percent_of_modes": [6, 21, 19, 3, 0, 2, 6, 15, 9, 1, 0, 0, 0, 0, 0, 0, 0, 6, 9, 1], "percent_imaginary": 0.1}, "mean_frequency_cm-1": null, "zero_point_energy_meV_per_atom": null, "vibrational_entropy_J_per_K_mol_atoms": null, "isochoric_heat_capacity_J_per_K_mol_atoms": null}, "structure": {"cell": {"a": 14.453, "b": 5.946, "c": 7.532, "beta": 116.21}, "sites": [["Ba", "4i", 0.0142, 0, 0.2659], ["Ba", "4i", 0.3477, 0, 0.8836], ["Cr", "4i", 0.3315, 0, 0.3524], ["O", "4g", 0, 0.2473, 0], ["O", "4i", 0.2156, 0, 0.3413], ["O", "4i", 0.4156, 0, 0.5848], ["O", "8j", 0.1552, 0.2732, 0.7614]], "relaxed_in": "r²SCAN", "starting_structure": "a calculated one from the Open Quantum Materials Database"}, "ground_state": {"method": "r²SCAN", "program": "our DFT code", "energy_above_hull_meV_per_atom": 8, "magnetic_order": "none"}, "notes_on_the_results": {"notes": ["There are imaginary modes at 1 of the 6 wavevectors that were calculated. The lowest calculated mode is 16i cm⁻¹ at q = (0, 0, 1/2). It has 77% of its kinetic energy on Ba and 21% on O, and moves the atoms mostly along b. O moves furthest. So the crystal would probably distort at 0 K, unless zero-point motion prevents it. Heat can make such a structure stable, which harmonic phonons can't show.", "The sums over the modes don't count as values, since they need every mode to be real. With every imaginary mode, which is 0.1% of all, taken as a real one of the same size, the sums over the zone give a mean frequency of 324 cm⁻¹, a zero-point energy of 60.2 meV per atom, and at 298 K an entropy of 28.6 and a heat capacity of 19.6 J/(K·mol of atoms). The lowest gap in the spectrum runs from 178 to 245 cm⁻¹."]}, "run_times": {"this_property": ["Our DFT code, r²SCAN single point (16 atoms, 96 k-points): 35 s on 4 vCPUs (AMD EPYC).", "Our DFT code, r²SCAN single point, 124 runs: from 11 s (16 atoms, 96 k-points) to 45 s (32 atoms, 48 k-points) on 16 vCPUs, summing to 52 min.", "Our DFT code, r²SCAN DFPT permittivity and Born charges with their ground state (16 atoms, 100 k-points, further k-points of its own for the field's response): 26 s on 16 vCPUs (AMD EPYC).", "phonopy, phonon spectrum and thermal properties from given force constants (16 atoms): 6 s on 4 vCPUs (AMD EPYC).", "phonopy, phonon density of states from given force constants (16 atoms): 3 s on 4 vCPUs (AMD EPYC).", "phonopy, phonon dispersion from given force constants (16 atoms): 2 s on 4 vCPUs (AMD EPYC).", "Together these used 14 vCPU-hours."]}}